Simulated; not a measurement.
{"formula": "Al2Ge2O7", "space_group": "C2/c", "property": "core-level shift in X-ray photoemission", "of": {"line": "Al 2p", "reference": "aluminium, in space group 225"}, "method": {"name": "r²SCAN without spin–orbit coupling, with a core electron taken out of one atom in a supercell of 88 atoms, and the valence electrons relaxed (ΔSCF). Our own script subtracts the reference crystal's result", "program": "VASP 6.6.1, with our DFT code and pydefect 0.10.1 for a charged supercell's images", "known_error": "In our tests on 16 lines of oxides with a gap, 11 shifts were 0.4 to 1.5 eV above the measured ones, by 1.1 on average, and the others, which were Ti's and those of the narrow-gap Bi₂O₂Se, were up to 0.8 below them."}, "notes": ["The hole leaves the supercell charged. The screening part includes a correction of +0.69 eV for its periodic images, with the electrons' permittivity of 2.9 to 3.0 that our DFT code gives in r²SCAN.", "Where Al is bonded to oxygen or fluorine, as here, its line is less sure than usual. In our tests on oxides, a second code's shifts differed from VASP's by 0.3 to 0.5 eV.", "Counted from the valence band's top, as the known error's measurements of such crystals are too, a shift tells as much of that top as of the atom's charge. Counted from the Fermi level, as most spectra are, the line would lie higher by up to that top's real distance from the conduction band. The top is r²SCAN's, whose error differs between kinds of state, so a small shift between two crystals with unlike tops may be the functional's.", "A positive shift is a higher binding energy than the reference's. The initial-state part is from the level's depth in the ground state, and the screening part is positive where the hole is screened less well than in the reference. Satellites, vibrations and surfaces are left out.", "The level's depth is from the crystal's own cell, and the screening part from two runs of the supercell with the same settings, with the hole and without. There the hole's atom is a species of its own, and the others may have softer PAW files.", "The reference was calculated at its measured structure.", "The remaining notes are on the crystal's structure and ground state.", "The gap in r²SCAN is typically 20 to 30% too narrow, by our tests."], "structure": {"cell": {"a": 7.159, "b": 7.742, "c": 9.716, "beta": 110.5}, "sites": [["Al", "8f", 0.1706, 0.0769, 0.4788], ["Ge", "8f", 0.2406, 0.2518, 0.7945], ["O", "4e", 0, 0.6657, 0.25], ["O", "8f", 0.1008, 0.0831, 0.1026], ["O", "8f", 0.2111, 0.2723, 0.3714], ["O", "8f", 0.2135, 0.4314, 0.1016]], "relaxed_in": "r²SCAN", "starting_structure": "a measured one from the Crystallography Open Database"}, "values": {"binding_energy_from_the_valence_band_top_eV": 72.14, "binding_energy_shift_eV": -0.56, "initial_state_part_eV": -3.15, "screening_part_eV": 2.59, "counted_from": "the valence band's top", "reference_counted_from": "the Fermi level"}, "ground_state": {"method": "r²SCAN", "program": "our DFT code", "energy_above_hull_meV_per_atom": 28, "magnetic_order": "none"}, "run_times": {"this_property": ["Our DFT code, r²SCAN DFPT permittivity and Born charges with their ground state (22 atoms, 45 k-points, 45-point k-mesh for the density and further k-points of its own for the field's response): 11 s on 16 vCPUs (AMD EPYC).", "pydefect, image-charge correction: 1 s on 4 vCPUs (AMD EPYC).", "Its runs, timed or not, include those on its reference."]}}